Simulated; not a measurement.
{"formula": "AgIn2SbTe2", "space_group": "I-4m2", "property": "effective masses", "method": {"name": "r²SCAN+rVV10 without spin–orbit coupling or phonons, as the bare bands' conductivity masses, averaged over each edge's carriers at 300 K", "program": "The DFT code and BoltzTraP2 26.3.1"}, "notes": ["A carrier's mass is the harmonic mean over directions.", "The distance to the next band is the least at one k-point, among the states within 0.1 eV of the edge.", "A density-of-states mass gives the effective density of states at 300 K, and can lie under the conductivity mass where a band isn't parabolic.", "Spin–orbit coupling on its heavy atoms can change the masses markedly.", "Spin–orbit coupling splits a degenerate valence top, and can make the holes' density-of-states mass lighter.", "The remaining notes are on the crystal's structure and ground state.", "r²SCAN+rVV10 puts Cu's and Ag's filled d levels too high, so such a compound's gap is typically 0.6 to 1.1 eV too narrow, and can close.", "With spin–orbit coupling a gap in r²SCAN+rVV10 is usually too narrow, so it needn't be nearer the real one than the gap without."], "caution": "Some of these results are doubtful; see the notes after them.", "structure": {"cell": {"a": 4.563, "c": 19.538}, "sites": [["Ag", "2a", 0, 0, 0], ["In", "4e", 0, 0, 0.3338], ["Sb", "2c", 0, 0.5, 0.25], ["Te", "4f", 0, 0.5, 0.5804]], "relaxed_in": "r²SCAN+rVV10", "starting_structure": "a calculated one, made by putting other elements into a structure from the Materials Project or the Crystallography Open Database and relaxing it with the learned potential PET-OMat"}, "values": {"electron_mass_mₑ": 0.035, "electron_masses_by_direction_mₑ": {"in the ab plane": 0.032, "along c": 0.044}, "electron_density_of_states_mass_mₑ": 0.028, "effective_density_of_conduction_states_at_300_K_per_cm3": 1.1e+17, "conduction_bottom_at": "Γ", "distance_to_the_next_conduction_band_eV": 1.52, "hole_mass_mₑ": 0.4, "hole_masses_by_direction_mₑ": {"in the ab plane": 0.37, "along c": 0.48}, "hole_density_of_states_mass_mₑ": 0.92, "effective_density_of_valence_states_at_300_K_per_cm3": 2.2e+19, "valence_top_at": "Γ", "distance_to_the_next_valence_band_eV": 0.0}, "ground_state": {"method": "r²SCAN+rVV10", "program": "dft", "energy_above_hull_meV_per_atom": 17, "magnetic_order": "none"}, "notes_on_the_results": {"notes": ["Two bands meet at the valence top.", "Spin–orbit coupling may invert these bands, which would make these masses false.", "The gap of these bands, 0.11 eV, is well under HSE06's with spin–orbit coupling, 0.27, so a light band's mass is probably too light."], "on_the_method": {"known_error": "Spin–orbit coupling takes much of this crystal's gap, so these masses can be far off, which our tests don't cover."}}, "run_times": {"this_property": ["r²SCAN+rVV10 single point with band energies, 2 runs (6 atoms, 100 k-points): 29 s (bands at 98 k-points) and 39 s (bands at 30 k-points) on 4 vCPUs.", "r²SCAN+rVV10 single point with band energies, 4 runs (6 atoms, 100 k-points): from 12 s (bands at 251 k-points) to 22 s (bands at 320 k-points) on 16 vCPUs (AMD EPYC), summing to 63 s.", "BoltzTraP2, band interpolation and Boltzmann transport (6 atoms, 4 bands, 555 irreducible k-points): 12 s on 4 vCPUs (Intel Xeon).", "Together these used 22 vCPU-minutes."]}}